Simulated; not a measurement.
{"formula": "HfNi11P", "space_group": "C2/m", "property": "plasma frequency and Fermi velocity", "method": {"name": "r²SCAN", "program": "The DFT code and BoltzTraP2 26.3.1", "known_error": "In our tests on 28 metals, its plasma frequencies missed the measured ones by 13% in the median and were mostly too high, most of all in the magnets Fe and FeSn, at 1.7 and 2.6 times the measured."}, "notes": ["BoltzTraP2 interpolated the bands from 8668 irreducible k-points. The sums over the Fermi surface are at 300 K, without spin–orbit coupling. The plasma frequency is Drude's, unscreened. All electrons are taken to have one mean free path λ, which isn't calculated. Correlations that make electrons heavier are left out.", "These are the figures of the magnetic order that is given, and can change much with that order.", "The remaining notes are on the crystal's structure and ground state.", "r²SCAN can give a metal moments that are too large, or that the real one lacks, and can choose the wrong order."], "structure": {"cell": {"a": 4.565, "b": 11.379, "c": 5.971, "beta": 109.1}, "sites": [["Hf", "2a", 0, 0, 0], ["Ni", "2c", 0, 0, 0.5], ["Ni", "4e", 0.25, 0.25, 0], ["Ni", "8j", 0.0899, 0.3929, 0.2216], ["Ni", "8j", 0.1528, 0.1773, 0.3495], ["P", "2d", 0, 0.5, 0.5]], "relaxed_in": "r²SCAN", "starting_structure": "a calculated one from the Alexandria database"}, "values": {"plasma_frequency_eV": 3.15, "rms_fermi_velocity_1e5_m_per_s": 2.04, "resistivity_times_mean_free_path_1e-16_ohm_m2": 12.7, "lowest_plasma_frequency_eV": 2.69, "highest_plasma_frequency_eV": 3.47, "resistivity_times_mean_free_path_along_best_axis_1e-16_ohm_m2": 10.2, "resistivity_times_mean_free_path_along_worst_axis_1e-16_ohm_m2": 18.8, "spin_polarisation_of_current_percent": 38}, "ground_state": {"method": "r²SCAN", "program": "dft", "energy_above_hull_meV_per_atom": 67, "magnetic_order": "ferromagnetic"}, "notes_on_the_results": {"notes": ["The plasma frequency is 3.47 eV at 18° from c, 3.24 at 18° from the normal to the bc plane and 2.69 along b, with a root mean square of 3.15.", "The resistivity times λ is 10.2 × 10⁻¹⁶ Ω m² at 6° from [10−1], 11.9 at 22° from [101] and 18.8 along b, with a harmonic mean of 12.7.", "The mean plasma frequency is 2.62 eV for the majority spin and 1.76 eV for the minority spin, which add in squares. In these sums the two spins have 0.22 and 0.81 states per eV and atom, with root-mean-square velocities of 3.66 and 1.28 × 10⁵ m/s. With one relaxation time, the current's spin polarisation is 38%, in favour of the majority spin."]}, "run_times": {"this_property": ["r²SCAN single point with band energies, 43 runs (13 atoms, 648 k-points, spin-polarised): from 45 s (bands at 219 k-points) to 2.6 min (bands at 362 k-points) on 16 vCPUs, summing to 49 min.", "BoltzTraP2, band interpolation and Boltzmann transport, 4 runs (13 atoms, 21 bands): from 9 s (144 irreducible k-points) to 62 s (3,064 irreducible k-points) on 4 vCPUs (AMD EPYC), summing to 98 s.", "BoltzTraP2, band interpolation and Boltzmann transport (13 atoms, 21 bands, 8,668 irreducible k-points): 5.9 min on 32 vCPUs (AMD EPYC).", "Together these used 16 vCPU-hours."]}}